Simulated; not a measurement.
{"formula": "Sr3SnBr8", "space_group": "C222", "property": "Mössbauer parameters", "of": {"nucleus": "119Sn"}, "method": {"name": "r²SCAN+rVV10", "program": "dft", "known_error": "In our tests its isomer shifts missed 27 measured ones by 0.12 mm/s on average, and its splittings were typically a quarter off, and too large for tin(II)."}, "notes": ["The parameters are for atoms at rest. Velocities are for the γ ray of 23.87 keV. The splitting has the sign of eQVzz, for the excited level's tabulated quadrupole moment Q of −132 mb (Stone, IAEA, INDC(NDS)-0833, 2021).", "The isomer shift is against CaSnO₃ or SnO₂, from the density at the nucleus by a straight line that is fitted to the measured shifts of 27 sites. How well it ranks similar crystals hasn't been tested.", "Spin–orbit coupling is left out, which can move the gradients at and beside Sn. In our tests it moved some heavy elements' by next to nothing, and Bi's in Bi₂Se₃ by over half.", "The remaining notes are on the crystal's structure and ground state.", "The gap of a halide in r²SCAN+rVV10 is typically 25 to 35% too narrow, by our tests.", "With spin–orbit coupling a gap in r²SCAN+rVV10 is usually too narrow, so it needn't be nearer the real one than the gap without."], "values": {"sites": {"Sn": {"isomer_shift_mm_per_s": 4.25, "quadrupole_splitting_mm_per_s": -0.09, "Vzz_1e21_V_per_m2": 1.06, "asymmetry": 0.23, "Vzz_axis": "along a"}}}, "structure": {"cell": {"a": 8.271, "b": 12.921, "c": 8.783}, "sites": [["Sr", "2a", 0, 0, 0], ["Sr", "4k", 0.25, 0.25, 0.7484], ["Sn", "2d", 0, 0, 0.5], ["Br", "4g", 0, 0.2345, 0], ["Br", "4h", 0, 0.2307, 0.5], ["Br", "8l", 0.2495, 0.0142, 0.7461]], "relaxed_in": "r²SCAN+rVV10", "starting_structure": "a calculated one from the Alexandria database"}, "ground_state": {"method": "r²SCAN+rVV10", "program": "dft", "energy_above_hull_meV_per_atom": 80, "magnetic_order": "none"}, "notes_on_the_results": {"notes": ["By Löwdin's projections, Sn's valence shell holds 1.95 s and 1.41 p electrons, of which the p orbital along the axis of Vzz holds 0.46 electrons, and the two across it 0.48 each on average. These counts move charge from anions to cations, so they compare only between sites with like neighbours, and to about 0.03 electron. In our tests an imbalance of under 0.2 electron followed the gradient poorly. In a few test crystals an s electron was worth about +3.6 mm/s of shift, and a p electron −0.4."]}, "run_times": {"this_property": ["r²SCAN+rVV10 single point with electric field gradients (12 atoms, 96 k-points): 39 s on 4 vCPUs (Intel Xeon).", "r²SCAN+rVV10 single point (12 atoms, 96 k-points): 78 s on 4 vCPUs (Intel Xeon).", "Together these used 7.8 vCPU-minutes."]}}